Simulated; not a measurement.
{"formula": "BaSrSn2", "space_group": "Cmcm", "property": "Bader charges", "method": {"name": "r²SCAN, with Bader's analysis of the density", "program": "our DFT code", "known_error": "In our tests on over 100 crystals, our DFT code's and VASP's mean charges of an element differed by 0.01 e in the median, and by about 0.3 e at most, in perchlorates, where our DFT code's match a calculation with all the electrons."}, "notes": ["A Bader charge is not an oxidation state: in a salt it's usually smaller, and in an alloy it also counts how the atoms share the space.", "Our own script averages the atoms' charges, and gives any maximum of the density on a bond between two like atoms of a non-metal or metalloid to those atoms.", "Electrons between the atoms, as in an electride, count as an atom's unless the density has a maximum there.", "The values leave out spin–orbit coupling."], "caution": "The crystal's structure or ground state is in some doubt; see the notes after the results.", "values": {"mean_charges_e": {"Ba": 1.16, "Sr": 1.34, "Sn": -1.25}, "mean_basin_volumes_Å3": {"Ba": 31.0, "Sr": 23.8, "Sn": 46.6}}, "structure": {"cell": {"a": 5.321, "b": 14.676, "c": 7.586}, "sites": [["Ba", "4c", 0, 0.0493, 0.25], ["Sr", "4c", 0, 0.7786, 0.25], ["Sn", "8f", 0, 0.4005, 0.0562]], "relaxed_in": "r²SCAN", "starting_structure": "a calculated one from the Alexandria database"}, "ground_state": {"method": "r²SCAN", "program": "our DFT code", "energy_above_hull_meV_per_atom": 23, "magnetic_order": "none"}, "notes_on_the_results": {"notes": ["The remaining notes are on the crystal's structure and ground state.", "Another structure of this formula, one from OQMD in space group Amm2, lies 14 meV per atom below the crystal."]}, "run_times": {"this_property": ["Our DFT code, r²SCAN single point with Bader charges (8 atoms, 320 k-points): 43 s on 4 vCPUs (Intel Xeon)."]}}